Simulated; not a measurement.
{"formula": "LiBa4Ga5Se12", "space_group": "P-42_1c", "property": "relaxed structure and ground state", "method": {"name": "r²SCAN+rVV10", "program": "dft", "in_general": "The crystal is relaxed with density functional theory in a plane-wave PAW code, using r²SCAN+rVV10, with spin. That is r²SCAN, a meta-GGA functional, with the nonlocal rVV10 term for dispersion forces. DFT starts from a learned potential's guess (PET-MAD or PET-OMat) where that lies near the starting structure, and from the starting structure too where the guess goes far. A few collinear magnetic orders are tried wherever a moment survives, and the relaxation keeps the starting symmetry unless such an order lowers it. All this is at 0 K, for perfectly ordered crystals, without zero-point energy, spin–orbit coupling or a Hubbard U."}, "structure": {"cell": {"a": 13.612, "c": 6.525}, "sites": [["Li", "2a", 0, 0, 0], ["Ba", "8e", 0.0209, 0.3062, 0.0498], ["Ga", "2b", 0, 0, 0.5], ["Ga", "8e", 0.1431, 0.7557, 0.5527], ["Se", "8e", 0.0136, 0.6418, 0.5485], ["Se", "8e", 0.095, 0.9032, 0.7355], ["Se", "8e", 0.197, 0.7938, 0.2099]], "relaxed_in": "r²SCAN+rVV10", "starting_structure": "a measured one from the Crystallography Open Database", "before_relaxation": {"space_group": "P-42_1c", "cell": {"a": 13.591, "c": 6.515}, "sites": [["Li", "2a", 0, 0, 0], ["Ba", "8e", 0.0224, 0.2997, 0.0478], ["Ga", "2b", 0, 0, 0.5], ["Ga", "8e", 0.1416, 0.7566, 0.553], ["Se", "8e", 0.0123, 0.6405, 0.5455], ["Se", "8e", 0.0896, 0.9, 0.7392], ["Se", "8e", 0.196, 0.7919, 0.2097]]}}, "values": {"volume_Å3_per_atom": 27.48, "density_g_per_cm3": 5.09, "formation_energy_eV_per_atom": -1.441, "cohesive_energy_eV_per_atom": 4.08, "band_gap_eV": 2.43, "least_direct_gap_eV": 2.43, "magnetic_order": "none"}, "measured": ["Measured at 93 K: a = 13.591 Å and c = 6.515 Å (Yin et al., Dalton Transactions, 2012; COD 7018053). The relaxed volume is 0.5% larger. In the measured cell, the relaxed fractional coordinates put every atom within 0.10 Å of its measured place."], "notes_on_the_results": {"notes": ["Relaxed LiBa₄Ga₅Se₁₂: space group P-42_1c, 44 atoms in the primitive cell, 27.48 Å³ per atom, 5.09 g/cm³", "Neighbours: Li has 4 Se at 2.53 Å [LiSe₄ tetrahedron, angles 94 to 118°]. Ba has 9 Se (7 at 3.27 to 3.43 and 2 at 3.85 to 4.15 Å) and 3 Ga (1 at 3.83, 1 at 4.03 and 1 at 4.06 Å) [1 more Se at 4.82 Å]. Ga1 and Ga2 have 4 Se at 2.35 to 2.43 Å [GaSe₄ tetrahedron, angles 100 to 115°]. Se1 has 1 Ga at 2.35 Å and 4 Ba at 3.27 to 3.38 Å. Se2 has 2 Ga at 2.40 and 2.42 Å, 1 Li at 2.53 Å and 2 Ba at 3.36 and 3.85 Å. Se3 has 2 Ga at 2.41 and 2.43 Å (108° apart) and 3 Ba (1 at 3.38, 1 at 3.43 and 1 at 4.15 Å). The shortest Li–Ga distance is 3.26 Å and Ga–Ga 3.87 Å.", "Formation energy: −1.441 eV per atom, from bcc Li (space group Im-3m), bcc Ba (space group Im-3m), α-Ga (space group Cmce) and trigonal Se (space group P3_121).", "Magnetism: no moments survive from a start with parallel spins.", "Band gap (r²SCAN+rVV10): 2.43 eV, direct, at Γ."]}, "run_times": {"this_calculation": ["The learned potential PET-MAD, first guess at the structure, which DFT may not use (44 atoms): 14 s on 4 vCPUs (Intel Xeon).", "r²SCAN+rVV10 single point, 2 runs (44 atoms): 24 s (8 k-points, spin-polarised) and 32 s (32 k-points) on 16 vCPUs (AMD EPYC).", "r²SCAN+rVV10 relaxation (44 atoms, 8 k-points, 6 steps): 26 s on 16 vCPUs (AMD EPYC).", "r²SCAN+rVV10 single point with band energies, 2 runs (44 atoms, 8 k-points): 47 s (bands at 5 k-points) and 2.4 min (bands at 46 k-points) on 16 vCPUs.", "Together these used 73 vCPU-minutes."]}}